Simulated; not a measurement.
{"formula": "LaTiO3", "space_group": "Pnma", "property": "vacancy", "of": {"defect": "O vacancy", "site": ["O", "4c", 0.4907, 0.25, 0.585], "charge": 0}, "method": {"name": "r²SCAN+U (U = 1.4 eV on Ti) supercell, relaxed in a fixed cell", "program": "dft"}, "notes": ["It is in an antiferromagnetic supercell of 80 atoms that repeats every 11.2 Å.", "With a U, the energy of elemental O has a shift that is fitted to measured formation enthalpies.", "In the compound the chemical potential of O is at most its element's, and wherever it is lower, the vacancy costs less by as much.", "Only the neutral defect was calculated, though in a crystal with a gap a charged one may cost less.", "An element's sites are numbered in the order in which the structure lists them.", "The remaining notes are on the crystal's structure and ground state.", "r²SCAN+U can choose the wrong magnetic order, or give one to a crystal that really has none.", "A U can give moments to a compound with one d electron that really has none, as it does the metal SrVO₃, and VO₂, whose ions really pair."], "caution": "Some of these results are doubtful; see the notes after them.", "values": {"formation_energy_with_its_atom_put_in_its_element_eV": 6.52, "element_as": "O₂'s fitted energy", "change_of_net_moment_muB": 0.0}, "structure": {"cell": {"a": 5.637, "b": 7.963, "c": 5.621}, "sites": [["La", "4c", 0.0517, 0.25, 0.4922], ["Ti", "4a", 0, 0, 0], ["O", "4c", 0.4907, 0.25, 0.585], ["O", "8d", 0.1999, 0.5424, 0.7093]], "relaxed_in": "r²SCAN+U (U = 1.4 eV on Ti)", "starting_structure": "a measured one from the Crystallography Open Database"}, "ground_state": {"method": "r²SCAN+U", "program": "dft", "energy_above_hull_meV_per_atom": 0, "magnetic_order": "antiferromagnetic"}, "notes_on_the_results": {"notes": ["Of the sites that DFT relaxed, the cheapest is O1.", "Relaxing moves the nearest atoms: 2 Ti by 0.06 Å inwards on average; 1 La by 0.02 Å outwards.", "The crystal's gap in r²SCAN+U is 1.05 eV, and the vacancy leaves no level deep in it, and no free electrons or holes. Its filled levels lie in the valence band or near it, so any electrons that it frees lie that low, which doesn't rule out a deep donor.", "Taken as a simple anion's, the vacancy frees two electrons. A U can hold them on single atoms, so relaxations were started with them on chosen atoms, and with none chosen. In the lowest, no single atom with a U takes up much of them. Every start ended in that state. Other placements may be lower.", "A learned potential (PET-OMat) gave DFT its first guesses, and found no other low minimum by pushing the atoms around this vacancy. Also relaxed: O2, 0.07 eV higher (its largest move is O's 0.13 Å).", "The remaining notes are on the crystal's structure and ground state.", "The lowest calculated mixture of competing phases rests on the fitted energy of Ti, with which that metal's compounds are usually off by 0.1 eV for each of its atoms, and seldom by over 0.3. Alloys and other metal-rich compounds of Ti are left out in r²SCAN+U, and one of them might lower the mixture."]}, "run_times": {"this_property": ["The learned potential PET-OMat, relaxations of a supercell with a vacancy (79 atoms, 2 defect positions): 39 s on 16 vCPUs (AMD EPYC).", "r²SCAN+U relaxation in a fixed cell, 7 runs (8 k-points, spin-polarised): from 79 s (80 atoms, 4 steps) to 3.5 min (79 atoms, 6 steps) on 16 vCPUs (AMD EPYC), summing to 18 min.", "r²SCAN+U single point (20 atoms, 32 k-points, spin-polarised): 11 s on 4 vCPUs (AMD EPYC).", "r²SCAN+U single point, 5 runs (spin-polarised): from 8 s (20 atoms, 64 k-points) to 3.2 min (79 atoms, 16 k-points) on 16 vCPUs, summing to 8.4 min.", "Together these used 7.3 vCPU-hours.", "Its runs, timed or not, include those on the perfect crystal, but not any shared ones behind its element's energy."]}}